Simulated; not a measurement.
{"formula": "HfCrSb4", "space_group": "Cm", "property": "Bader charges", "method": {"name": "r²SCAN, with Bader's analysis of the density", "program": "our DFT code", "known_error": "In our tests on over 100 crystals, our DFT code's and VASP's mean charges of an element differed by 0.01 e in the median, and by about 0.3 e at most, in perchlorates, where our DFT code's match a calculation with all the electrons."}, "notes": ["Sites are numbered by element in the order of the structure's list, and are given only where an element's atoms differ by 0.05 e or more.", "A Bader charge is not an oxidation state: in a salt it's usually smaller, and in an alloy it also counts how the atoms share the space.", "Our own script averages the atoms' charges, and gives any maximum of the density on a bond between two like atoms of a non-metal or metalloid to those atoms.", "Electrons between the atoms, as in an electride, count as an atom's unless the density has a maximum there.", "The values leave out spin–orbit coupling.", "The remaining notes are on the crystal's structure and ground state.", "r²SCAN puts the magnetic metals Cr, Fe and Co too low in energy beside many of their compounds, so one that has been made can seem unstable, most of all where that element is among its competing phases.", "r²SCAN can give a metal moments that are too large, or that the real one lacks, and can choose the wrong order."], "structure": {"cell": {"a": 10.182, "b": 3.858, "c": 8.365, "beta": 118.47}, "sites": [["Hf", "2a", 0, 0, 0], ["Cr", "2a", 0.2984, 0, 0.3794], ["Sb", "2a", 0.2927, 0, 0.7256], ["Sb", "2a", 0.557, 0, 0.2951], ["Sb", "2a", 0.7438, 0, 0.0741], ["Sb", "2a", 0.9758, 0, 0.6288]], "relaxed_in": "r²SCAN", "starting_structure": "a guess, made by putting other elements into another crystal's structure, and relaxing or resizing it with learned potentials"}, "values": {"mean_charges_e": {"Hf": 1.43, "Cr": 0.68, "Sb": -0.53}, "charges_of_unlike_sites_e": {"Sb1": -0.39, "Sb2": -0.63, "Sb3": -0.74, "Sb4": -0.35}, "mean_basin_volumes_Å3": {"Hf": 15.3, "Cr": 13.7, "Sb": 28.8}}, "ground_state": {"method": "r²SCAN", "program": "our DFT code", "energy_above_hull_meV_per_atom": 125, "magnetic_order": "antiferromagnetic"}, "run_times": {"this_property": ["Our DFT code, r²SCAN single point with Bader charges (12 atoms, 400 k-points, spin-polarised): 4.3 min on 16 vCPUs (Intel Xeon)."]}}